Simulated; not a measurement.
{"formula": "Cu2ZrSn2S5", "space_group": "C2/m", "property": "dielectric response", "method": {"name": "r²SCAN perturbation theory, at 0 K", "program": "dft", "known_error": "In our tests against measurements, in r²SCAN, electronic permittivities over 5, in transition metals' compounds, were typically 16% too high (12 crystals)."}, "notes": ["In our tests on crystals that have gaps under 1.5 eV and no Pb or Bi, the electronic permittivity was up to 40% off.", "Our six compounds of Cu had electronic permittivities 15 to 38% too high.", "The indices and the reflectance, at normal incidence, hold well below the gap and above the vibrations, and the polarisability is by Clausius and Mossotti's relation. A single permittivity is a mean over directions, and the single index and the reflectance follow from the mean electronic permittivity. The principal indices are listed lowest first, and the birefringence is their spread.", "Tensors have x along a and y in the plane of a and b, and a Born tensor is that of the atom at its site's listed position, with a row for each direction of the field. An element's sites are numbered in the structure's order.", "The listed frequencies are harmonic, at Γ and transverse, with each degenerate set given once, and a negative one is imaginary. Stability away from Γ wasn't calculated.", "The values leave out spin–orbit coupling.", "The remaining notes are on the crystal's structure and ground state.", "r²SCAN puts Cu's and Ag's filled d levels too high, so such a compound's gap is typically 0.6 to 1.1 eV too narrow, and can close."], "caution": "Some of these results are doubtful; see the notes after them.", "structure": {"cell": {"a": 13.517, "b": 3.817, "c": 9.175, "beta": 119.58}, "sites": [["Cu", "4i", 0.4596, 0, 0.7171], ["Zr", "2a", 0, 0, 0], ["Sn", "4i", 0.1786, 0, 0.6498], ["S", "2d", 0, 0.5, 0.5], ["S", "4i", 0.152, 0, 0.3252], ["S", "4i", 0.3819, 0, 0.0329]], "relaxed_in": "r²SCAN", "starting_structure": "a calculated one, made by putting other elements into a structure from the Materials Project or the Crystallography Open Database and relaxing it with the learned potential PET-OMat"}, "values": {"static_permittivity": null, "electronic_permittivity": 13.1, "ionic_permittivity": null, "refractive_index": 3.62, "principal_refractive_indices": [3.217, 3.755, 3.847], "birefringence": 0.631, "reflectance_below_the_gap": 0.321, "electronic_polarisability_Å3_per_formula_unit": 39.4, "static_permittivity_tensor": null, "electronic_permittivity_tensor": [[12.6, 0, 2.2], [0, 14.1, 0], [2.2, 0, 12.6]], "born_charges_e": [{"site": "Cu", "mean": 0.7, "tensor": [[0.97, 0, -0.05], [0, 0.6, 0], [-0.09, 0, 0.53]]}, {"site": "Zr", "mean": 5.6, "tensor": [[2.46, 0, 1.17], [0, 7.86, 0], [0.41, 0, 6.48]]}, {"site": "Sn", "mean": 4.69, "tensor": [[5.43, 0, 1.02], [0, 4.74, 0], [1.12, 0, 3.89]]}, {"site": "S1", "mean": -4.16, "tensor": [[-5.2, 0, -1.87], [0, -4.69, 0], [-0.96, 0, -2.58]]}, {"site": "S2", "mean": -3.38, "tensor": [[-3.0, 0, -0.38], [0, -2.97, 0], [-0.82, 0, -4.17]]}, {"site": "S3", "mean": -2.73, "tensor": [[-2.03, 0, -0.25], [0, -3.95, 0], [0.08, 0, -2.2]]}], "infrared_active_frequencies_cm-1": [-6, 13, 59, 82, 87, 106, 112, 132, 149, 175, 239, 240, 251, 311, 316], "permittivity_that_each_adds": null, "other_optical_frequencies_cm-1": [44, 68, 83, 85, 115, 144, 212, 215, 242, 258, 271, 330], "highest_polar_longitudinal_frequency_cm-1": 321}, "ground_state": {"method": "r²SCAN", "program": "dft", "energy_above_hull_meV_per_atom": 52, "magnetic_order": "none"}, "notes_on_the_results": {"notes": ["The least direct gap is only 0.79 eV in r²SCAN, whose gaps are usually too narrow, so the electronic permittivity and the figures that grow with it may be too large. In our tests r²SCAN's ε∞ was 7% above measurement in GaAs, but 29% in Cu₂O, whose band edge has d states.", "The static permittivity is too unsure to count as a result. A polar vibration, at 6i cm⁻¹, is too near zero to tell whether the crystal would distort, since for such a vibration a real frequency under 20 cm⁻¹ can't be told from an imaginary one. From the electrons and the real vibrations alone, the static permittivity would be 1092 along b, and from 19.6 to 94.4 in the plane of a and c, with a mean of 402. That leaves out a polar vibration that came out imaginary or at zero, so a real crystal's value may be far higher for a field along that vibration's dipole.", "The lowest optical vibration's kinetic energy is 54% Sn, 31% S and 12% Zr, and the highest one's 92% S.", "By site, the lowest vibration's kinetic energy is 54% Sn, 15% S1 and 12% Zr.", "The structure's symmetry forbids piezoelectricity."]}, "run_times": {"this_property": ["r²SCAN DFPT Γ-point phonons, permittivity and Born charges with their ground state (10 atoms, 200 k-points, further k-points of its own for the field's response): 1.9 min on 16 vCPUs (AMD EPYC).", "r²SCAN DFPT Γ-point phonons with their ground state (10 atoms, 800 k-points): 3.0 min on 16 vCPUs (AMD EPYC).", "Together these used 79 vCPU-minutes."]}}